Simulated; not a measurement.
{"formula": "Y6Sb2Te3Se", "space_group": "C2/m", "property": "plasma frequency and Fermi velocity", "method": {"name": "r²SCAN+rVV10", "program": "The DFT code and BoltzTraP2 26.3.1", "known_error": "In our tests on 28 metals, its plasma frequencies missed the measured ones by 13% in the median and were mostly too high, most of all in the magnets Fe and FeSn, at 1.7 and 2.6 times the measured."}, "notes": ["BoltzTraP2 interpolated the bands from 3554 irreducible k-points. The sums over the Fermi surface are at 300 K, without spin–orbit coupling. The plasma frequency is Drude's, unscreened. All electrons are taken to have one mean free path λ, which isn't calculated. Correlations that make electrons heavier are left out."], "values": {"plasma_frequency_eV": 2.97, "rms_fermi_velocity_1e5_m_per_s": 5.14, "resistivity_times_mean_free_path_1e-16_ohm_m2": 30.4, "lowest_plasma_frequency_eV": 2.48, "highest_plasma_frequency_eV": 3.46, "resistivity_times_mean_free_path_along_best_axis_1e-16_ohm_m2": 23.0, "resistivity_times_mean_free_path_along_worst_axis_1e-16_ohm_m2": 39.1}, "structure": {"cell": {"a": 18.846, "b": 4.299, "c": 8.64, "beta": 103.78}, "sites": [["Y", "4i", 0.1557, 0, 0.5834], ["Y", "4i", 0.1681, 0, 0.0761], ["Y", "4i", 0.499, 0, 0.2745], ["Sb", "4i", 0.334, 0, 0.1687], ["Te", "2a", 0, 0, 0], ["Te", "4i", 0.3307, 0, 0.665], ["Se", "2c", 0, 0, 0.5]], "relaxed_in": "r²SCAN+rVV10", "starting_structure": "a calculated one from the Alexandria database"}, "ground_state": {"method": "r²SCAN+rVV10", "program": "dft", "energy_above_hull_meV_per_atom": 23, "magnetic_order": "none"}, "notes_on_the_results": {"notes": ["The plasma frequency is 3.46 eV along b, 2.87 at 5° from the normal to the ab plane and 2.48 at 5° from a, with a root mean square of 2.97. On their own k-mesh, these sums have 0.36 states per eV and atom at the Fermi level.", "The resistivity times λ is 23.0 × 10⁻¹⁶ Ω m² along b, 33.7 at 3° from the normal to the ab plane and 39.1 at 3° from a, with a harmonic mean of 30.4."]}, "run_times": {"this_property": ["r²SCAN+rVV10 single point with band energies, 11 runs (12 atoms, 135 k-points): from 13 s (bands at 69 k-points) to 65 s (bands at 1,185 k-points) on 16 vCPUs (AMD EPYC), summing to 7.0 min.", "BoltzTraP2, band interpolation and Boltzmann transport, 4 runs (12 atoms, 6 bands): from 4 s (69 irreducible k-points) to 9 s (1,171 irreducible k-points) on 4 vCPUs (AMD EPYC), summing to 22 s.", "BoltzTraP2, band interpolation and Boltzmann transport (12 atoms, 6 bands, 3,554 irreducible k-points): 26 s on 32 vCPUs (Intel Xeon).", "Together these used 2.1 vCPU-hours."]}}